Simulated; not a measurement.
{"formula": "Mg3Au4Ga2", "space_group": "C2/m", "property": "Mössbauer parameters", "of": {"nucleus": "197Au"}, "method": {"name": "r²SCAN", "program": "dft", "known_error": "Those of linear gold(I) were 11 to 38% too small, and those of square-planar gold(III) up to 1.9 mm/s off, most of all where the measured one is near zero."}, "notes": ["Spin–orbit coupling is left out, which can move the gradients at and beside Au. In our tests it moved some heavy elements' by next to nothing, and Bi's in Bi₂Se₃ by over half.", "The line was fitted to shifts from −1.47 to +2.45 mm/s, so one outside that range may be further off."], "values": {"sites": {"Au1": {"isomer_shift_mm_per_s": null, "quadrupole_splitting_mm_per_s": 2.26, "Vzz_1e21_V_per_m2": 21.1, "asymmetry": 0.25, "Vzz_axis": "towards a neighbouring Ga"}, "Au2": {"isomer_shift_mm_per_s": null, "quadrupole_splitting_mm_per_s": 2.41, "Vzz_1e21_V_per_m2": 22.5, "asymmetry": 0.25, "Vzz_axis": "at 86° to its shortest bond (to Ga)"}}}, "structure": {"cell": {"a": 10.161, "b": 4.422, "c": 8.432, "beta": 121.61}, "sites": [["Mg", "2a", 0, 0, 0], ["Mg", "4i", 0.3449, 0, 0.3176], ["Au", "4i", 0.066, 0, 0.3904], ["Au", "4i", 0.2856, 0, 0.9306], ["Ga", "4i", 0.369, 0, 0.6982]], "relaxed_in": "r²SCAN", "starting_structure": "a calculated one from the Alexandria database"}, "ground_state": {"method": "r²SCAN", "program": "dft", "energy_above_hull_meV_per_atom": 35, "magnetic_order": "none"}, "notes_on_the_results": {"notes": ["The parameters are for atoms at rest. Velocities are for the γ ray of 77.3 keV. The splitting has the sign of eQVzz, for the ground level's tabulated quadrupole moment Q of +547 mb (Stone, IAEA, INDC(NDS)-0833, 2021). A site's number counts its element's sites in the structure's order.", "At Au1 the isomer shift comes out as +4.24 mm/s.", "At Au2 the isomer shift comes out as +4.10 mm/s.", "By Löwdin's projections in the DFT code, Au1's d orbitals hold 9.69 electrons, and dxy + dx²−y² − (dxz + dyz)/2 − dz² is −0.03, with z along the axis of Vzz; Au2's d orbitals hold 9.74 electrons, and dxy + dx²−y² − (dxz + dyz)/2 − dz² is −0.04, with z along the axis of Vzz. These counts move charge from anions to cations, so they compare only between sites with like neighbours, and to about 0.03 electron. A positive imbalance makes Vzz more positive, but uneven p orbitals, which aren't counted, often outweigh it.", "The isomer shift is against a source in Pt, from the density at the nucleus by a straight line that is fitted to the measured shifts of 12 sites. It misses those by nearly a fifth of their range, so the shift isn't given as a value."]}, "run_times": {"this_property": ["r²SCAN single point with electric field gradients (9 atoms, 2,560 k-points): 35 s on 16 vCPUs (Intel Xeon).", "r²SCAN single point with electric field gradients on a coarser k-mesh as a check (9 atoms, 1,344 k-points): 2.8 min on 4 vCPUs (Intel Xeon).", "r²SCAN single point (9 atoms, 576 k-points): 11 s on 16 vCPUs (AMD EPYC).", "Together these used 23 vCPU-minutes."]}}